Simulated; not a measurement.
{"formula": "C5H18B9N", "space_group": "P-1", "property": "spin–orbit splittings at the band edges", "method": {"name": "r²SCAN with spin–orbit coupling", "program": "dft", "known_error": "In our tests on 11 semiconductors with no atom heavier than tellurium, r²SCAN's split-off energies were typically 5% under the measured ones (in Carrier and Wei, arXiv:cond-mat/0403409), while its gaps are usually too narrow, and its spin splittings have had only one test against measurement (Sakano et al., arXiv:1205.3005)."}, "notes": ["The bands, and so the gap, were made self-consistent with spin–orbit coupling, with no atom moved.", "The crystal has an inversion, which with time reversal keeps every level twofold, so no band's spins are split.", "Coordinates of k are in the reciprocal axes of the conventional cell.", "The remaining notes are on the crystal's structure and ground state.", "In a crystal of molecules, the gap in r²SCAN+rVV10 was typically 35 to 45% narrower than by G₀W₀ in our tests."], "structure": {"cell": {"a": 5.709, "b": 10.026, "c": 10.184, "alpha": 88.93, "beta": 76.86, "gamma": 85.18}, "sites": [["C", "2i", 0.0188, 0.1331, 0.2123], ["C", "2i", 0.0194, 0.6454, 0.6992], ["C", "2i", 0.096, 0.2273, 0.2876], ["C", "2i", 0.174, 0.8301, 0.8464], ["C", "2i", 0.2817, 0.7014, 0.8297], ["H", "2i", 0.0325, 0.4311, 0.3591], ["H", "2i", 0.0693, 0.6097, 0.2229], ["H", "2i", 0.1051, 0.0324, 0.2004], ["H", "2i", 0.081, 0.1237, 0.8913], ["H", "2i", 0.0902, 0.1442, 0.6052], ["H", "2i", 0.1645, 0.387, 0.9977], ["H", "2i", 0.2418, 0.2033, 0.3381], ["H", "2i", 0.2507, 0.4208, 0.502], ["H", "2i", 0.2414, 0.9002, 0.9052], ["H", "2i", 0.3, 0.8082, 0.1824], ["H", "2i", 0.3328, 0.8125, 0.3699], ["H", "2i", 0.4315, 0.6671, 0.8738], ["H", "2i", 0.4037, 0.83, 0.5535], ["H", "2i", 0.4563, 0.9919, 0.3011], ["H", "2i", 0.4522, 0.5273, 0.2748], ["H", "2i", 0.4447, 0.655, 0.4435], ["H", "2i", 0.4951, 0.669, 0.1098], ["H", "2i", 0.4711, 0.138, 0.9833], ["B", "2i", 0.1354, 0.3444, 0.7546], ["B", "2i", 0.2223, 0.1927, 0.8253], ["B", "2i", 0.2297, 0.2028, 0.6484], ["B", "2i", 0.2755, 0.3506, 0.8888], ["B", "2i", 0.316, 0.3664, 0.5939], ["B", "2i", 0.3351, 0.4662, 0.7428], ["B", "2i", 0.4758, 0.1235, 0.7088], ["B", "2i", 0.4916, 0.1978, 0.8791], ["B", "2i", 0.4835, 0.7837, 0.4447], ["N", "2i", 0.2049, 0.6098, 0.7572]], "relaxed_in": "r²SCAN+rVV10", "starting_structure": "a measured one from the Crystallography Open Database"}, "values": {"r²SCAN_gap_without_the_coupling_eV": 2.96, "r²SCAN_gap_with_the_coupling_eV": 2.96, "valence_top_at": "zone-boundary point k = (0.5, 0.5, 0)", "conduction_bottom_at": "zone-boundary point k = (0.5, 0.5, 0)", "valence_spin_splitting_meV": 0, "valence_spin_splitting_coefficient_α_eV_Å": 0, "conduction_spin_splitting_meV": 0, "conduction_spin_splitting_coefficient_α_eV_Å": 0}, "ground_state": {"method": "r²SCAN+rVV10", "program": "dft", "energy_above_hull_meV_per_atom": 200, "magnetic_order": "none"}, "notes_on_the_results": {"notes": ["Without the coupling, neither edge is a threefold level that lies clear of the other bands, so no split-off energy is given.", "The remaining notes are on the crystal's structure and ground state.", "Its volume ends 5% smaller than in the measured structure from which it began. The calculation leaves out thermal and zero-point expansion."]}, "run_times": {"this_property": ["r²SCAN single point, 2 runs (66 atoms): 7 s (16 k-points) and 16 s (72 k-points) on 16 vCPUs (AMD EPYC).", "r²SCAN single point with band energies, 3 runs (66 atoms, 16 k-points): from 7 s (bands at 24 k-points) to 20 s (bands at 75 k-points) on 16 vCPUs (AMD EPYC), summing to 37 s.", "r²SCAN+SOC single point with band energies (66 atoms, 16 k-points, with a search for the band edges over many further k-points): 21 s on 16 vCPUs (AMD EPYC).", "Together these used 22 vCPU-minutes."]}}